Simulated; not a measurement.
{"formula": "CeCu2Si2", "space_group": "I4/mmm", "property": "relaxed structure and ground state", "method": {"name": "BLYP", "program": "dft", "in_general": "The crystal is relaxed with density functional theory in a plane-wave PAW code, using BLYP, a GGA functional, with spin. DFT starts from a learned potential's guess (PET-MAD or PET-OMat) where that lies near the starting structure, and from the starting structure too where the guess goes far. A few collinear magnetic orders are tried wherever a moment survives, and the relaxation keeps the starting symmetry unless such an order lowers it. All this is at 0 K, for perfectly ordered crystals, without zero-point energy, spin–orbit coupling, a Hubbard U or long-range dispersion forces."}, "notes": ["Ce's 4f electrons are in the valence. Functionals often place such levels poorly, and we haven't tested BLYP on them."], "values": {"volume_Å3_per_atom": 17.46, "density_g_per_cm3": 6.15, "formation_energy_eV_per_atom": -0.459, "band_gap_eV": 0.0, "magnetic_order": "antiferromagnetic", "net_spin_moment_μB_per_formula_unit": 0.0, "largest_atomic_spin_moment_μB": 0.62}, "structure": {"cell": {"a": 4.172, "c": 10.035}, "sites": [["Ce", "2a", 0, 0, 0], ["Cu", "4d", 0, 0.5, 0.25], ["Si", "4e", 0, 0, 0.3799]], "relaxed_in": "BLYP", "starting_structure": "a measured one from the Crystallography Open Database", "before_relaxation": {"space_group": "I4/mmm", "cell": {"a": 4.092, "c": 9.91}, "sites": [["Ce", "2a", 0, 0, 0], ["Cu", "4d", 0, 0.5, 0.25], ["Si", "4e", 0, 0, 0.3794]]}}, "measured": ["Measured at 198 K: a = 4.092 Å and c = 9.910 Å (Cao et al., Crystal Growth & Design, 2011; COD 4500157). The relaxed volume is 5.3% larger. In the measured cell, the relaxed fractional coordinates put every atom within 0.01 Å of its measured place."], "notes_on_the_results": {"notes": ["Relaxed CeCu₂Si₂: space group I4/mmm, 5 atoms in the primitive cell, 17.46 Å³ per atom, 6.15 g/cm³", "Neighbours: Ce has 8 Si at 3.19 Å and 8 Cu at 3.26 Å [2 more Si at 3.81 Å]. Cu has 4 Si at 2.46 Å, 4 Cu at 2.95 Å and 4 Ce at 3.26 Å. Si has 1 Si at 2.41 Å, 4 Cu at 2.46 Å and 4 Ce at 3.19 Å [1 more Ce at 3.81 Å].", "Formation energy: −0.459 eV per atom, from fcc Ce (space group Fm-3m), fcc Cu (space group Fm-3m) and Si (space group Fd-3m).", "Magnetism: antiferromagnetic, with no net moment. Spins are opposed in half of the Ce–Ce pairs at 4.17 Å and in half at 5.82 Å. The spins form alternating (101) layers, 3.9 Å apart. The moments within atomic spheres, whose radii are about 0.4 of each atom's shortest bond and so grow with it, are Ce ±0.62 μB. DFT often gives a metal weak moments that the real one lacks, so these may not be real.", "This is the lowest state found from five collinear starts. On the structure relaxed from parallel spins, rougher runs with fewer k-points give the states these energies in meV per Ce, by the share of Ce–Ce pairs that are opposed: this order (half at 4.17 Å and half at 5.81 Å), −7.0; none at 4.17 Å and all at 5.81 Å, −3.1; all at 4.17 Å and half at 5.81 Å, −2.8; parallel, 0. With each relaxed and with the full k-points, this state lies 8.2 meV per Ce below parallel spins. The list leaves out the state without moments, which lies at +1.5.", "Band gap (BLYP): none, so it is a metal. The density of states at the Fermi level, averaged over about 0.1 eV, is 0.99 per eV per atom."]}, "run_times": {"this_calculation": ["BLYP single point, 14 runs: from 6 s (5 atoms, 128 k-points, spin-polarised) to 97 s (10 atoms, 216 k-points, spin-polarised, light settings) on 4 vCPUs, summing to 9.5 min.", "BLYP single point, 7 runs (spin-polarised): from 12 s (10 atoms, 196 k-points, light settings) to 6.0 min (10 atoms, 576 k-points) on 16 vCPUs, summing to 11 min.", "BLYP relaxation (5 atoms, 512 k-points, spin-polarised, 6 steps): 93 s on 4 vCPUs (Intel Xeon).", "BLYP relaxation, 2 runs (10 atoms, 576 k-points, spin-polarised): 2.0 min (5 steps) and 3.1 min (4 steps) on 16 vCPUs (AMD EPYC).", "BLYP single point with band energies, 2 runs (10 atoms, 576 k-points, bands at 314 k-points, spin-polarised): 97 s to 4.1 min each on 16 vCPUs (AMD EPYC).", "Together these used 6.5 vCPU-hours."]}}